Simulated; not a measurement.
{"formula": "SrHfTe3", "space_group": "C2/m", "property": "band gap under pressure", "method": {"name": "r²SCAN+rVV10, from cells of slightly less and more volume with the shape and atoms relaxed, at 0 K", "program": "dft", "known_error": "In our tests of r²SCAN on nine mostly stiff crystals without moments, the gap's dE/d ln V was on average 1.0 eV from the measured one and its dE/dP 7 meV per GPa, though a soft crystal's error per GPa can be many times that."}, "notes": ["The slopes leave out spin–orbit coupling, which can change them.", "The remaining notes are on the crystal's structure and ground state.", "Without spin–orbit coupling, a narrow gap in r²SCAN+rVV10 of a compound of Sb, Te, Hg or Tl can be too wide as well as too narrow.", "With spin–orbit coupling a gap in r²SCAN+rVV10 is usually too narrow, so it needn't be nearer the real one than the gap without."], "caution": "The crystal's structure or ground state is in some doubt; see the notes after the results.", "structure": {"cell": {"a": 7.534, "b": 12.743, "c": 8.12, "beta": 111.05}, "sites": [["Sr", "2a", 0, 0, 0], ["Sr", "2d", 0, 0.5, 0.5], ["Hf", "4g", 0, 0.3341, 0], ["Te", "4i", 0.2754, 0, 0.7741], ["Te", "8j", 0.2232, 0.3124, 0.7745]], "relaxed_in": "r²SCAN+rVV10", "starting_structure": "a calculated one from the Alexandria database"}, "values": {"gap_slope_with_pressure_meV_per_GPa": -115, "gap_slope_with_log_volume_eV": 2.9, "least_direct_gap_slope_with_log_volume_eV": 3.03, "hydrostatic_bulk_modulus_GPa": 25.3}, "ground_state": {"method": "r²SCAN+rVV10", "program": "dft", "energy_above_hull_meV_per_atom": 97, "band_gap_eV": 0.98, "band_gap_with_spin_orbit_eV": 0.71, "magnetic_order": "none"}, "notes_on_the_results": {"notes": ["With 2% less and more volume (steps of 0.02 in ln V), and the shape and atoms relaxed, the pressure changes by +0.53 and −0.48 GPa, which is a bulk modulus of 25.3 GPa. Each 1% of volume changes a by 0.26%, b by 0.15% and c by 0.52%, and the angles too.", "The r²SCAN+rVV10 gap changes by −59 meV when squeezed and by +57 meV when stretched, so dE/d ln V is 2.90 eV and dE/dP is −114.5 meV per GPa.", "The least direct gap changes by −63 meV when squeezed and by +58 meV when stretched, so its dE/d ln V is 3.03 eV and its dE/dP is −119.4 meV per GPa.", "The remaining notes are on the crystal's structure and ground state.", "Another structure of this formula, one built by analogy with a form of SrHfS₃, in space group Pnma, lies 22 meV per atom below the crystal."]}, "run_times": {"this_property": ["r²SCAN+rVV10 relaxation in a fixed cell, 7 runs (10 atoms, 5×5×5 k-mesh): from 16 s (1 step) to 42 s (5 steps) on 16 vCPUs (Intel Xeon), summing to 3.1 min.", "r²SCAN+rVV10 single point with band energies, 3 runs (10 atoms, 3×3×3 k-mesh): from 9 s to 17 s (both of those: bands at 57 k-points) on 16 vCPUs (Intel Xeon), summing to 40 s.", "Together these used 60 vCPU-minutes."]}}